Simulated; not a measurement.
{"formula": "GaPO4", "space_group": "C222_1", "property": "elastic stiffness", "method": {"name": "r²SCAN, from the stresses under strains of about 1% with the atoms relaxed, at 0 K", "program": "dft", "known_error": "In our tests of r²SCAN on semiconductors and insulators without moments, the bulk modulus was typically 6% from the measured one (167 crystals), and the shear modulus 4%, mostly too high (57)."}, "notes": ["The constants are the independent ones, in Voigt's notation, with x along a and y in the plane of a and b.", "The first three moduli are a polycrystal's, as Hill's means of Reuss's and Voigt's bounds, and they give the sound speeds and the Debye temperature. The hydrostatic bulk modulus is a single crystal's, in the limit of zero pressure. The minimum conductivity is Cahill's estimate of what vibrations alone would carry in the same solid fully disordered, at high temperature, and isn't the crystal's.", "An elastically stable crystal can still have unstable vibrations.", "The remaining notes are on the crystal's structure and ground state.", "A real form can lie above another if it is made at high pressure or temperature. DFT can also misrank two forms, as r²SCAN puts rutile above anatase, and hcp Co above bcc.", "The gap in r²SCAN is typically 20 to 30% too narrow, by our tests."], "caution": "The crystal's structure or ground state is in some doubt; see the notes after the results.", "values": {"bulk_modulus_GPa": 19.1, "shear_modulus_GPa": 25.2, "young_modulus_GPa": 52.5, "poisson_ratio": 0.04, "elastically_stable": true, "elastic_constants_GPa": {"C11": 38.8, "C12": 15.0, "C13": 5.8, "C22": 40.4, "C23": 6.2, "C33": 39.2, "C44": 42.7, "C55": 45.1, "C66": 23.2}, "density_g_per_cm3": 3.27, "hydrostatic_bulk_modulus_GPa": 19.0, "bulk_modulus_bounds_GPa": [19.0, 19.2], "shear_modulus_bounds_GPa": [22.2, 28.3], "universal_anisotropy_index": 1.4, "bulk_over_shear_modulus": 0.76, "young_moduli_along_x_y_z_GPa": [32.9, 34.2, 37.9], "linear_compressibilities_along_x_y_z_per_TPa": [16.8, 15.4, 20.6], "longitudinal_sound_speed_km_per_s": 4.02, "transverse_sound_speed_km_per_s": 2.78, "mean_sound_speed_km_per_s": 3.02, "debye_temperature_K": 374, "minimum_lattice_thermal_conductivity_W_per_m_K": 0.92}, "measured": ["Measured: density 3.26 g/cm³ (orthorhombic (pseudotetragonal), metastable modification, X-ray density)."], "structure": {"cell": {"a": 6.963, "b": 6.986, "c": 6.887}, "sites": [["Ga", "4a", 0.1842, 0, 0], ["P", "4b", 0, 0.3198, 0.25], ["O", "8c", 0.0272, 0.1984, 0.0664], ["O", "8c", 0.1773, 0.4463, 0.2827]], "relaxed_in": "r²SCAN", "starting_structure": "a measured one from the Crystallography Open Database"}, "ground_state": {"method": "r²SCAN", "program": "dft", "energy_above_hull_meV_per_atom": 8, "magnetic_order": "none"}, "notes_on_the_results": {"notes": ["The remaining notes are on the crystal's structure and ground state.", "The crystal lies 8 meV per atom above another structure of this formula, a measured one (COD 1518035) in space group P3_121."]}, "run_times": {"this_property": ["r²SCAN relaxation in a fixed cell for the elastic constants, 6 runs (12 atoms, 108 k-points, 5 steps): 31 to 88 s each on 4 vCPUs, summing to 4.8 min.", "r²SCAN relaxation in a fixed cell for the elastic constants (12 atoms, 108 k-points, 2 steps): 8 s on 16 vCPUs (Intel Xeon).", "Together these used 21 vCPU-minutes."]}}